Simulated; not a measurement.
{"formula": "RaAl4", "space_group": "I4/mmm", "property": "electric field gradients and quadrupole couplings", "method": {"name": "r²SCAN", "program": "dft", "known_error": "In our tests on 74 crystals, 83 quadrupole couplings of various elements lay typically 10% from the measured ones, and within 25% four times in five, though small ones can be far off."}, "notes": ["The gradients are for atoms at rest. Vzz is the tensor's principal value of largest size. A coupling is the size of eQVzz/h, for the isotope's tabulated quadrupole moment Q (Stone, IAEA, INDC(NDS)-0833, 2021). A site's number counts its element's sites in the structure's order.", "We haven't compared a gradient at Ra with measurement, so the known error doesn't cover it.", "The values leave out spin–orbit coupling.", "The remaining notes are on the crystal's structure and ground state.", "Nearly all the compounds of Ra from which the hull is built are copies of like elements' compounds, so a missing competing phase is likelier than usual."], "caution": "Some of these results are doubtful; see the notes after them.", "structure": {"cell": {"a": 4.644, "c": 11.445}, "sites": [["Ra", "2a", 0, 0, 0], ["Al", "4d", 0, 0.5, 0.25], ["Al", "4e", 0, 0, 0.3785]], "relaxed_in": "r²SCAN", "starting_structure": "a guess, made by putting other elements into another crystal's structure, with its cell estimated from like compounds, by learned potentials and a fit to DFT's volumes"}, "values": {"sites": {"Ra": {"Vzz_1e21_V_per_m2": 6.22, "asymmetry": 0.0}, "Al1": {"Vzz_1e21_V_per_m2": -2.17, "asymmetry": 0.0, "Vzz_axis": "along c", "isotope": "27Al", "quadrupole_coupling_size_MHz": 7.69, "highest_NQR_line_MHz": 2.31}, "Al2": {"Vzz_1e21_V_per_m2": -0.16, "asymmetry": 0.0, "Vzz_axis": "along c (towards a neighbouring Al)", "isotope": "27Al", "quadrupole_coupling_size_MHz": 0.55, "highest_NQR_line_MHz": 0.165}}}, "ground_state": {"method": "r²SCAN", "program": "dft", "energy_above_hull_meV_per_atom": 0, "magnetic_order": "none"}, "notes_on_the_results": {"notes": ["At Al2, a coarser mesh of k-points changes the gradient by 6%.", "By Löwdin's projections, Al1's p orbital along the axis of Vzz holds 0.77 electrons, and the two across it 0.63 each on average; Al2's p orbital along the axis of Vzz holds 0.73 electrons, and the two across it 0.73 each on average. These counts move charge from anions to cations, so they compare only between sites with like neighbours, and to about 0.03 electron. In our tests an imbalance of under 0.2 electron followed the gradient poorly.", "At Ra, a coarser mesh of k-points may change the gradient by up to a quarter, or by 0.04 × 10²¹ V/m² where it is small."]}, "run_times": {"this_property": ["r²SCAN single point with electric field gradients, 2 runs (5 atoms): 12 s (1,600 k-points) and 14 s (3,200 k-points) on 4 vCPUs (Intel Xeon).", "r²SCAN single point (5 atoms, 864 k-points): 7 s on 4 vCPUs (Intel Xeon).", "Together these used 2.2 vCPU-minutes."]}}